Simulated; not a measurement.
{"formula": "BaCdBe2Cl8", "space_group": "R-3", "property": "refractive index and optical absorption", "method": {"name": "r²SCAN by independent particles, moved to HSE06's gap, without excitons, local fields, phonons or spin–orbit coupling", "program": "dft", "known_error": "In our tests on 54 crystals with direct gaps over 1.2 eV, it missed the refractive index measured below the gap by 3% on average, while Abbe numbers were about a quarter too high, and absorption near the edge was often only half the measured."}, "notes": ["The onsets rest on HSE06's gap, which is too narrow in such halides, and leave out excitons, which lower a real edge and so take back part of that error. In our tests on five, that gap lay from 1.5 eV under the measured edge of absorption to 0.3 above it.", "Coordinates of k are in the reciprocal axes of the conventional cell.", "The remaining notes are on the crystal's structure and ground state.", "The gap of a halide in r²SCAN is typically 25 to 35% too narrow, by our tests."], "values": {"refractive_index_at_long_wavelengths": 1.79, "electronic_permittivity": 3.2, "refractive_index_at_589_nm": 1.81, "birefringence_at_long_wavelengths": 0.0, "birefringence_at_589_nm": 0.0, "abbe_number": 44, "onset_of_direct_absorption_at_1_per_μm_eV": 5.71, "onset_above_band_gap_eV": 0.1, "onset_of_direct_absorption_at_10_per_μm_eV": 5.88, "direct_absorption_at_589_nm_per_μm": 0, "efficiency_of_an_ideal_solar_cell_0.5_μm_thick_by_direct_absorption_percent": 0.0}, "structure": {"cell": {"a": 6.044, "c": 26.05}, "sites": [["Ba", "3a", 0, 0, 0], ["Cd", "3b", 0, 0, 0.5], ["Be", "6c", 0, 0, 0.2499], ["Cl", "6c", 0, 0, 0.3272], ["Cl", "18f", 0.0056, 0.3548, 0.4397]], "relaxed_in": "r²SCAN", "starting_structure": "a calculated one from the Alexandria database"}, "ground_state": {"method": "r²SCAN", "program": "dft", "energy_above_hull_meV_per_atom": 22, "magnetic_order": "none"}, "notes_on_the_results": {"notes": ["Every transition is moved up by 0.86 eV, which makes the least direct gap 5.62 eV, as in HSE06. That is also its band gap.", "The transition across r²SCAN's least direct gap, at the zone-boundary point k = (0, 0.5, 1), is forbidden or nearly so: its Kane energy 2|p|²/m is under 0.01 eV. The first transition at that point whose mean Kane energy is 1 eV or more lies 1.87 eV higher.", "The polarisations' onsets lie close together: their spread, from where one reaches 1 per μm to where all do, is 0.01 eV.", "Up to 13 eV, the mean ε₂, smoothed by 0.1 eV, has peaks of 3.3 at 8.8 eV and 4.9 at 11.4 eV."]}, "run_times": {"this_property": ["HSE06 single point with band energies (12 atoms, 25 k-points, bands at 4 k-points): 16 s on 16 vCPUs (Intel Xeon).", "r²SCAN single point with independent-particle optics (12 atoms, 81 k-points, 102 bands, k·p interpolation between the k-points): 50 s on 4 vCPUs (Intel Xeon).", "r²SCAN single point with independent-particle optics (12 atoms, 81 k-points, 1 k-point for the optics, 35 empty bands): 25 s on 4 vCPUs (Intel Xeon).", "Together these used 9.3 vCPU-minutes."]}}